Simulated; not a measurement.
{"fragment": "I", "formula": "I", "covered_by": "I*, 5 in the cell, or 4.8 a nm²", "face": "Ir(111)", "about": "Part of a network of reactions for the thermal atomic layer deposition of Ir on itself. The slab was cut from the crystal at rev-vdW-DF2's lattice (a = 3.859 Å), and is 11.1 Å thick, with its lowest 67% of atoms held. In rev-vdW-DF2's tests of this slab with Cl, CO and an adatom, a finer k-mesh than the energies' moved an energy of adsorption by up to 0.02 eV (1.0%), a wider cell (where the site was the same) by 0.05 eV (2.3%), and more held layers by 0.06 eV (2.9%), where the percentages are of those energies' mean size.", "method": "Plane-wave PAW DFT in our DFT code. rev-vdW-DF2 made the structures and vibrations, from starts that learned potentials proposed, and r²SCAN+rVV10, optB88-vdW and RPBE are single points on those structures. optB88-vdW is close kin to rev-vdW-DF2, so their agreement shows little. RPBE has no dispersion, so it binds large fragments too weakly, to the slab and to each other. A star marks what is adsorbed. Energies are electronic, with no zero-point energy unless they say so. PET-MAD ran with D3 dispersion. The slab is Ir96, with its lowest 64 atoms held, in a cell of 1.03 nm² by 27.5 Å, with a dipole correction. Its k-mesh is 2×2 shifted for structures and 3×3 shifted for energies, which are extrapolated from a Gaussian smearing of 0.2 eV. Each energy had a search for lower electronic states. rev-vdW-DF2's also tested for a magnet, and the other methods have spin only where it found one. In a bond or a structure the slab's atoms are marked (s) and the layer's (l), and z is from the slab's highest atom under the layer alone. Atoms count as bonded within 1.22 times the sum of their covalent radii plus 0.1 Å, and hollows of different stacking aren't told apart. Wavenumbers are with the slab held still, so by the reduced mass the stretch of a bond to one of its atoms is too low, by up to about half where that atom is much the lighter. The layer is held still too, so the stretch of a heavy atom's bond to one of its light atoms can be several times too low. The layer's copies are spectators, and whatever the equation names is added to them. Every structure has that same count, which stay whole on the slab but are arranged anew, and its energy is taken against the layer alone, as its own search arranged it, which needn't be the lowest way. What is added can squeeze the spectators into the rest of a small cell, which can cost more than on a wide face at this coverage. Only a metal atom that is added, bare or in a complex, may bond to spectators, and not if one of its ligands is their like. Any other bond to one counts as another species, and so as another step. Whether such a layer would form, or last at a process's temperature, isn't tested here.", "the_layer_alone_in_rev-vdW-DF2": {"copies_by_their_bonds": {"I to 3 Ir": 4, "I to 2 Ir": 1}}, "known_errors": ["Against 9 binding energies of H, O and small molecules on Ru, Rh and Ir, derived from measurements, the mean absolute error was 0.33 eV (29% of the mean size) in rev-vdW-DF2, 0.49 (43%) in r²SCAN+rVV10, 0.33 (29%) in optB88-vdW and 0.29 (25%) in RPBE. In rev-vdW-DF2, all of them were too strong. RPBE's error is mostly that of NH₃ and two alkanes, which it binds too weakly or not at all. In rev-vdW-DF2, 7 differences between them of over 0.2 eV (0.61 on average) were 25% off, and 100% had the right sign. So rev-vdW-DF2 missed our pass mark (0.2 eV and 25%, with differences under 50% off and 85% right in sign). Trends between faces are barely tested. No measured case had a halogen, a precursor or a large ligand, or was on Mo or a compound.", "That check is of clean faces. Among spectators only two values were checked, water's binding among O on Ru and CO's barrier to burning among O on Rh (with 0.44 of a layer, against the measured 0.5), and the mean absolute error was 0.18 eV (20% of the mean size) in rev-vdW-DF2, 0.33 (37%) in r²SCAN+rVV10, 0.18 (21%) in optB88-vdW and 0.27 (30%) in RPBE. These are too few for a pass.", "A lower arrangement may exist. A fragment that is no step's reactant has seldom had such a start.", "Of 161 random states and tops on covered faces, a search twice as long from another seed found one lower by over 0.1 eV for 29 (18%), by 1.12 eV at most, and only a higher one for 25. It found one for 1 of the 2 that had none.", "In 14 random cases with no spin in the narrower cells, VASP's r²SCAN+rVV10 gave the saddles' heights over their two ends within 0.008 eV of this program's on average (1.0% of their mean size), and 0.04 eV at worst."], "search": "The learned potential PET-MAD relaxed 72 starts, and then 32 changes to the lowest. Some were set aside, as it bonded to a spectator (1 start). Another learned potential relaxed the lowest again. DFT relaxed 5 of the proposed structures.", "reaction": "I(g) → I*", "its_energy_eV": {"covered": {"rev-vdW-DF2": -2.37, "r²SCAN+rVV10": -2.5, "optB88-vdW": -2.34, "RPBE": -1.48, "range": "1.02 eV, 47% of their mean size (0.16 eV without RPBE)", "signs": "agree"}, "clean": {"rev-vdW-DF2": -3.13, "r²SCAN+rVV10": -3.35, "optB88-vdW": -3.02, "RPBE": -2.37}}, "rise_from_the_clean_face_eV": {"rev-vdW-DF2": 0.76, "r²SCAN+rVV10": 0.85, "optB88-vdW": 0.67, "RPBE": 0.89, "range": "0.22 eV, 28% of their mean size (0.18 eV without RPBE)", "signs": "agree"}, "in_rev-vdW-DF2": {"bonded": "I to 2 Ir", "bonded_on_the_clean_face": "I to 3 Ir", "bonds_to_the_slab_Å": {"I1–Ir(s)": [2.71, 2.76]}, "bader_charge_e": -0.06, "work_function_eV": {"the_layer_alone": 4.37, "with_it": 4.55}, "wavenumbers_cm-1": "65 66 120", "to_the_nearest_spectators_Å": ["I1–I(l) 3.86", "I1–I(l) 4.00", "I1–I(l) 4.06"], "structure_Å": "I1 0.00 0.00 2.37; Ir(s) -1.40 -0.01 -0.01; Ir(s) 1.31 -0.04 -0.01; I(l) -3.06 2.31 2.76; I(l) -0.08 -4.00 2.23; I(l) 0.02 4.06 2.20"}, "run_times": ["a search for a fragment's layers with the learned potential PET-MAD (106 atoms): 1,643 s on 16 vCPUs (AMD EPYC).", "anneals by molecular dynamics, and relaxations with a learned potential, and not DFT, 2 runs (101 to 102 atoms): 94 s each on one shared H100.", "relaxations with a learned potential, and not DFT, 3 runs (101 to 102 atoms): 1 to 2 s each on one shared H100.", "rev-vdW-DF2 relaxation of a slab in our DFT code, 13 runs (101 to 102 atoms): 88 to 222 s each on 16 vCPUs (AMD EPYC, Intel Xeon).", "rev-vdW-DF2 single point on a slab in our DFT code, with a search for lower electronic states, 5 runs (101 to 102 atoms): 50 to 807 s each on 16 vCPUs (AMD EPYC).", "a search for a fragment's poses with the learned potential PET-MAD (97 atoms): 98 s on 16 vCPUs (AMD EPYC).", "a search for a fragment's poses among spectators with the learned potential PET-MAD (102 atoms): 168 s on 16 vCPUs (Intel Xeon).", "r²SCAN+rVV10 single point on a slab in our DFT code, with a search for lower electronic states, 2 runs (101 to 102 atoms): 342 to 584 s each on 16 vCPUs (AMD EPYC, Intel Xeon).", "optB88-vdW single point on a slab in our DFT code, with a search for lower electronic states, 2 runs (101 to 102 atoms): 90 to 93 s each on 16 vCPUs (AMD EPYC).", "RPBE single point on a slab in our DFT code, with a search for lower electronic states, 2 runs (101 to 102 atoms): 75 to 144 s each on 16 vCPUs (AMD EPYC, Intel Xeon).", "rev-vdW-DF2 force constants of an adsorbate by finite differences in our DFT code (102 atoms): 146 s on 16 vCPUs (AMD EPYC)."]}